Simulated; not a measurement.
{"formula": "MnFeSi", "space_group": "P-62m", "property": "magnetocrystalline anisotropy and orbital moments", "method": {"name": "r²SCAN with spin–orbit coupling, in the projected form, by second variation, summed by tetrahedra, without the spins' canting", "program": "dft", "known_error": "On 20 ferromagnetic metals in our tests, given their measured structures and orders, it had the measured easy direction for 16 and the anisotropy constant within a factor of two for 10, but another order can reverse its sign. r²SCAN has no unique form for spins that can tilt. On 60 random magnets with small cells, in the DFT code but with smearing, older PAW data and coarser k-meshes, the spin–orbit part in its multicollinear form, which we trust less, differed from the projected form's by a median of 21%, and had the other sign for 6."}, "notes": ["The anisotropy field is 2K/M, the magnetic hardness is √(K/μ₀M²), and the bound on the energy product is for a coercivity as large as that field.", "The anisotropy is for 0 K, and includes the dipolar energy. We haven't tested the orbital moments against measurements.", "An element's sites are numbered as they come in the structure.", "The remaining notes are on the crystal's structure and ground state.", "r²SCAN puts the magnetic metals Cr, Fe and Co too low in energy beside many of their compounds, so one that has been made can seem unstable, most of all where that element is among its competing phases.", "r²SCAN can give a metal moments that are too large, or that the real one lacks, and can choose the wrong order.", "r²SCAN's large moments on Mn made several metals' volumes over 5% too large in our tests."], "caution": "The crystal's structure or ground state is in some doubt; see the notes after the results.", "values": {"anisotropy_constant_MJ_per_m3": 3.13, "anisotropy_energy_meV_per_magnetic_atom": 0.35, "easy_axis": "c", "direction_is_clear_of_the_k_point_error": true, "anisotropy_field_T": 4.9, "magnetic_hardness_parameter": 1.25, "bound_on_the_energy_product_kJ_per_m3": 502, "spin_magnetisation_T": 1.59, "orbital_moments_μB": {"spins along c": {"Mn": 0.027, "Fe": 0.084, "Si2": -0.003}, "spins along a": {"Mn": 0.017, "Fe": 0.054, "Si2": -0.002}}}, "structure": {"cell": {"a": 6.389, "c": 3.075}, "sites": [["Mn", "3f", 0.3907, 0, 0], ["Fe", "3g", 0.7318, 0, 0.5], ["Si", "1a", 0, 0, 0], ["Si", "2d", "1/3", "2/3", 0.5]], "relaxed_in": "r²SCAN", "starting_structure": "a calculated one from the Open Quantum Materials Database"}, "ground_state": {"method": "r²SCAN", "program": "dft", "energy_above_hull_meV_per_atom": 12, "magnetic_order": "ferromagnetic"}, "notes_on_the_results": {"notes": ["Spin–orbit coupling is added to the collinear state by second variation. In r²SCAN the spin moments within atomic spheres are Mn 3.15, Fe 2.01, Si1 −0.12, Si2 −0.15 μB. The magnetic atoms are taken to be those of Mn and Fe.", "The easy axis is c. Spins at right angles to it, along a, cost 0.353 meV per magnetic atom more, so K = 3.13 MJ/m³, to within about 0.22 from the k-points and how they are summed.", "In meV per magnetic atom, the energy along a less that along c is made of +0.296 from spin–orbit coupling in second variation with smearing, +0.050 from removing the smearing and +0.008 from the dipolar fields between the atoms (without a sample's shape). Half the change in each element's spin–orbit energy is Mn +0.028, Fe +0.259, Si +0.004. That splits what two elements cause together equally between them, and would add up to the first part if second order were exact.", "Orbital moments are means over a site's atoms, projected on orthogonalised (Löwdin) atomic orbitals, in second variation, and positive where parallel to the atom's spin.", "The dipolar part is summed over the spin density of the run without spin–orbit coupling. It leaves out each atom's field on itself, taking an atom to be all the points that lie nearest to it.", "In its projected form, r²SCAN sees the spin density only along the direction that is being tested, so a tilt of the spins away from that direction has no exchange field. Symmetry lets the spins cant when they lie along some of these directions. The projected form leaves out the energy of that canting, which can exceed the whole anisotropy, and reverse its sign.", "The finest k-mesh has 11,664 points. The directions' energies are summed on it by tetrahedra, which have no smearing but converge more slowly with the k-mesh. The density, the spin and orbital moments and the elements' shares have a Gaussian smearing of 0.1 eV. The PAW data and the cutoff, of 561 eV, are the defaults of the DFT code.", "The remaining notes are on the crystal's structure and ground state.", "The crystal lies 12 meV per atom above another structure of this formula, one built by analogy with a form of MnNiSi, in space group Pnma."]}, "run_times": {"this_property": ["r²SCAN single point (9 atoms, 432 k-points, spin-polarised): 26 s on 4 vCPUs (Intel Xeon).", "NumPy and SciPy, dipolar sum over the spin density: 4 s on 4 vCPUs (Intel Xeon).", "r²SCAN single point with force-theorem magnetic anisotropy, continued from the converged state, 2 runs (9 atoms, 432 k-points, spin-polarised): 3.7 min (3,456-point k-mesh for the non-self-consistent bands) and 8.2 min (11,664-point k-mesh for the non-self-consistent bands) on 4 vCPUs (Intel Xeon).", "Together these used 50 vCPU-minutes."]}}